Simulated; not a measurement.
{"material": "amorphous Ca₂Ga₂O₅ on 4H-SiC", "family": "amorphous insulators on GaN and silicon carbide", "design": {"channel": "4H-SiC", "host": "Ca", "guest": "Ga", "share": 0.5, "nitrogen": 0}, "what": "one periodic stack of amorphous Ca₂Ga₂O₅ and 4H-SiC(0001), with two interfaces", "formula": "Ca24Ga24C120H24O72Si120", "method": "Quenched from the melt with the learned potential PET-MAD, and partly relaxed in r²SCAN with the channel's inner planes held. The barriers use this stack's line-up, HSE06 edges for the channel, and dielectric-dependent PBE0 edges for the vibrating glass. The channel is two mirrored halves, whose backs are capped with hydrogen and face each other across a gap.", "check_against_measurements": {"summary": "Barriers for holes were compared with 18 photoemission values from three groups, mostly of simple oxides on GaN. A change of insulator within one group's values was 0.63 eV off, against 1.03 eV for predicting no change, but among the metal oxides alone it was hardly better than predicting no change. Barriers for electrons failed the same check (1.6 eV off, no better than no change), and oxynitrides, the interface's own dipole and the other properties are unchecked.", "properties": {"barrier for holes": {"bar": "missed, with an error in a change of 0.63 eV, where 0.5 was allowed and predicting no change gives 1.03", "least_change_taken_as_resolved": "0.65 eV"}}, "failed": {"barrier for electrons": "an error in a change of 1.63 eV, against a bar of 0.50 and 1.60 for predicting no change"}}, "known_limit": "Against 12 measured cases on GaN and SiC, ten of this method's conduction edges were within about 0.8 eV, as often high as low. MgO's was about 3 eV too low, and that of an oxide of Al and Ti 1.5 eV too high. So a change in the barrier for electrons between insulators was no better than predicting none.", "caveats": ["By our own rule, a cell is partly crystallised if its cations' strongest Bragg peak is over half a perfect crystal's. Glassy ones have 0.15 to 0.4 of it, and some lie between.", "The hybrid's gaps of these glasses can miss those of real films by about 2 eV either way. Silica's is 9.9 eV against a measured 8.9 (Afanas'ev and Stesmans, 2000), and MgO's barriers on GaN are 2.3 eV for holes and 0.1 for electrons, against a measured 1.2 and 2.8 (Supardan and colleagues, 2019)."], "quench_ps": 13.8, "partly_crystallised": false, "strongest_bragg_peak_of_the_cations": 0.186, "barriers_ev": {"electrons": -0.283, "holes": 2.466}, "r2scan_gap_at_one_k_point_ev": 1.968, "largest_force_left_ev_angstrom": 0.116, "structure_from_learned_potential": {"lattice_angstrom": [[9.228, 5.328, 0.0], [-9.228, 5.328, 0.0], [0.0, 0.0, 46.903]], "sites_fractional": [["Si", 0.0039, 0.5017, 0.5834], ["Si", 0.1689, 0.8344, 0.5846], ["Si", 0.9995, 0.9984, 0.5861], ["Si", 0.1669, 0.3313, 0.5866], ["Si", 0.3382, 0.669, 0.5865], ["Si", 0.3313, 0.1635, 0.5827], ["Si", 0.5025, 0.501, 0.5843], ["Si", 0.6699, 0.8358, 0.5837], ["Si", 0.5022, 0.0014, 0.5842], ["Si", 0.6664, 0.3336, 0.5829], ["Si", 0.8387, 0.6663, 0.5818], ["Si", 0.8339, 0.1711, 0.5842], ["C", 0.1711, 0.6685, 0.5715], ["C", 0.3348, 0.9985, 0.5704], ["C", 0.1649, 0.165, 0.5712], ["C", 0.335, 0.5006, 0.5724], ["C", 0.5025, 0.8346, 0.5714], ["C", 0.4993, 0.3337, 0.5707], ["C", 0.67, 0.6675, 0.5708], ["C", 0.8353, 0.0024, 0.5714], ["C", 0.6658, 0.1673, 0.5703], ["C", 0.8355, 0.4991, 0.5699], ["C", 0.0027, 0.8343, 0.5709], ["C", 0.0035, 0.3353, 0.5711], ["Si", 0.1679, 0.667, 0.531], ["Si", 0.3335, 0.9994, 0.5304], ["Si", 0.1657, 0.1664, 0.531], ["Si", 0.3331, 0.4999, 0.5314], ["Si", 0.5001, 0.8335, 0.5309], ["Si", 0.4995, 0.3334, 0.5304], ["Si", 0.6669, 0.6668, 0.5303], ["Si", 0.8339, 0.0006, 0.531], ["Si", 0.6662, 0.1664, 0.5304], ["Si", 0.8338, 0.4997, 0.53], ["Si", 0.0008, 0.834, 0.5306], ["Si", 0.0011, 0.3337, 0.5309], ["C", 0.1667, 0.5, 0.5173], ["C", 0.3333, 0.8333, 0.5173], ["C", 0.1667, 1.0, 0.5173], ["C", 0.3333, 0.3333, 0.5173], ["C", 0.5, 0.6667, 0.5173], ["C", 0.5, 0.1667, 0.5173], ["C", 0.6667, 0.5, 0.5173], ["C", 0.8333, 0.8333, 0.5173], ["C", 0.6667, 1.0, 0.5173], ["C", 0.8333, 0.3333, 0.5173], ["C", 0.0, 0.6667, 0.5173], ["C", 0.0, 0.1667, 0.5173], ["Si", 0.1667, 0.5, 0.4769], ["Si", 0.3333, 0.8333, 0.4769], ["Si", 0.1667, 1.0, 0.4769], ["Si", 0.3333, 0.3333, 0.4769], ["Si", 0.5, 0.6667, 0.4769], ["Si", 0.5, 0.1667, 0.4769], ["Si", 0.6667, 0.5, 0.4769], ["Si", 0.8333, 0.8333, 0.4769], ["Si", 0.6667, 1.0, 0.4769], ["Si", 0.8333, 0.3333, 0.4769], ["Si", 0.0, 0.6667, 0.4769], ["Si", 0.0, 0.1667, 0.4769], ["C", 0.1667, 0.6667, 0.4635], ["C", 0.3333, 0.0, 0.4635], ["C", 0.1667, 0.1667, 0.4635], ["C", 0.3333, 0.5, 0.4635], ["C", 0.5, 0.8333, 0.4635], ["C", 0.5, 0.3333, 0.4635], ["C", 0.6667, 0.6667, 0.4635], ["C", 0.8333, 0.0, 0.4635], ["C", 0.6667, 0.1667, 0.4635], ["C", 0.8333, 0.5, 0.4635], ["C", 0.0, 0.8333, 0.4635], ["C", 0.0, 0.3333, 0.4635], ["Si", 0.1667, 0.6667, 0.4232], ["Si", 0.3333, 0.0, 0.4232], ["Si", 0.1667, 0.1667, 0.4232], ["Si", 0.3333, 0.5, 0.4232], ["Si", 0.5, 0.8333, 0.4232], ["Si", 0.5, 0.3333, 0.4232], ["Si", 0.6667, 0.6667, 0.4232], ["Si", 0.8333, 0.0, 0.4232], ["Si", 0.6667, 0.1667, 0.4232], ["Si", 0.8333, 0.5, 0.4232], ["Si", 0.0, 0.8333, 0.4232], ["Si", 0.0, 0.3333, 0.4232], ["C", 1.0, 0.5, 0.4099], ["C", 0.1667, 0.8333, 0.4099], ["C", 0.0, 0.0, 0.4099], ["C", 0.1667, 0.3333, 0.4099], ["C", 0.3333, 0.6667, 0.4099], ["C", 0.3333, 0.1667, 0.4099], ["C", 0.5, 0.5, 0.4099], ["C", 0.6667, 0.8333, 0.4099], ["C", 0.5, 1.0, 0.4099], ["C", 0.6667, 0.3333, 0.4099], ["C", 0.8333, 0.6667, 0.4099], ["C", 0.8333, 0.1667, 0.4099], ["Si", 1.0, 0.5, 0.3695], ["Si", 0.1667, 0.8333, 0.3695], ["Si", 0.0, 0.0, 0.3695], ["Si", 0.1667, 0.3333, 0.3695], ["Si", 0.3333, 0.6667, 0.3695], ["Si", 0.3333, 0.1667, 0.3695], ["Si", 0.5, 0.5, 0.3695], ["Si", 0.6667, 0.8333, 0.3695], ["Si", 0.5, 1.0, 0.3695], ["Si", 0.6667, 0.3333, 0.3695], ["Si", 0.8333, 0.6667, 0.3695], ["Si", 0.8333, 0.1667, 0.3695], ["C", 0.1667, 0.6667, 0.3561], ["C", 0.3333, 0.0, 0.3561], ["C", 0.1667, 0.1667, 0.3561], ["C", 0.3333, 0.5, 0.3561], ["C", 0.5, 0.8333, 0.3561], ["C", 0.5, 0.3333, 0.3561], ["C", 0.6667, 0.6667, 0.3561], ["C", 0.8333, 0.0, 0.3561], ["C", 0.6667, 0.1667, 0.3561], ["C", 0.8333, 0.5, 0.3561], ["C", 0.0, 0.8333, 0.3561], ["C", 0.0, 0.3333, 0.3561], ["H", 0.1667, 0.6667, 0.3333], ["H", 0.3333, 0.0, 0.3333], ["H", 0.1667, 0.1667, 0.3333], ["H", 0.3333, 0.5, 0.3333], ["H", 0.5, 0.8333, 0.3333], ["H", 0.5, 0.3333, 0.3333], ["H", 0.6667, 0.6667, 0.3333], ["H", 0.8333, 0.0, 0.3333], ["H", 0.6667, 0.1667, 0.3333], ["H", 0.8333, 0.5, 0.3333], ["H", 0.0, 0.8333, 0.3333], ["H", 0.0, 0.3333, 0.3333], ["Si", 0.9977, 0.504, 0.9991], ["Si", 0.1666, 0.8386, 0.0001], ["Si", 0.0006, 0.005, 0.0004], ["Si", 0.1681, 0.3371, 0.998], ["Si", 0.3318, 0.6716, 0.0002], ["Si", 0.3337, 0.1708, 0.9994], ["Si", 0.5007, 0.504, 1.0], ["Si", 0.6682, 0.8372, 0.0001], ["Si", 0.5038, 0.0059, 0.999], ["Si", 0.6683, 0.3385, 0.0005], ["Si", 0.836, 0.6725, 0.0009], ["Si", 0.8333, 0.172, 0.9991], ["C", 0.1653, 0.6705, 0.0127], ["C", 0.3354, 0.0035, 0.0127], ["C", 0.1675, 0.1704, 0.0133], ["C", 0.3343, 0.5049, 0.0129], ["C", 0.5011, 0.8377, 0.013], ["C", 0.4999, 0.3371, 0.0128], ["C", 0.6675, 0.6703, 0.0135], ["C", 0.8335, 0.0042, 0.0127], ["C", 0.6672, 0.1706, 0.0135], ["C", 0.8339, 0.5045, 0.0138], ["C", 0.0019, 0.8388, 0.014], ["C", 0.0007, 0.338, 0.0125], ["Si", 0.1663, 0.6671, 0.0535], ["Si", 0.3337, 0.0006, 0.0533], ["Si", 0.1668, 0.1674, 0.0534], ["Si", 0.3333, 0.5006, 0.0533], ["Si", 0.5003, 0.8342, 0.0535], ["Si", 0.4997, 0.3339, 0.0535], ["Si", 0.6666, 0.6671, 0.0537], ["Si", 0.8334, 0.0008, 0.0534], ["Si", 0.6668, 0.1672, 0.0536], ["Si", 0.8336, 0.5004, 0.0538], ["Si", 0.0006, 0.8344, 0.0539], ["Si", 0.0001, 0.3342, 0.053], ["C", 0.1667, 0.5, 0.067], ["C", 0.3333, 0.8333, 0.067], ["C", 0.1667, 1.0, 0.067], ["C", 0.3333, 0.3333, 0.067], ["C", 0.5, 0.6667, 0.067], ["C", 0.5, 0.1667, 0.067], ["C", 0.6667, 0.5, 0.067], ["C", 0.8333, 0.8333, 0.067], ["C", 0.6667, 1.0, 0.067], ["C", 0.8333, 0.3333, 0.067], ["C", 0.0, 0.6667, 0.067], ["C", 0.0, 0.1667, 0.067], ["Si", 0.1667, 0.5, 0.1074], ["Si", 0.3333, 0.8333, 0.1074], ["Si", 0.1667, 1.0, 0.1074], ["Si", 0.3333, 0.3333, 0.1074], ["Si", 0.5, 0.6667, 0.1074], ["Si", 0.5, 0.1667, 0.1074], ["Si", 0.6667, 0.5, 0.1074], ["Si", 0.8333, 0.8333, 0.1074], ["Si", 0.6667, 1.0, 0.1074], ["Si", 0.8333, 0.3333, 0.1074], ["Si", 0.0, 0.6667, 0.1074], ["Si", 0.0, 0.1667, 0.1074], ["C", 0.1667, 0.6667, 0.1208], ["C", 0.3333, 0.0, 0.1208], ["C", 0.1667, 0.1667, 0.1208], ["C", 0.3333, 0.5, 0.1208], ["C", 0.5, 0.8333, 0.1208], ["C", 0.5, 0.3333, 0.1208], ["C", 0.6667, 0.6667, 0.1208], ["C", 0.8333, 0.0, 0.1208], ["C", 0.6667, 0.1667, 0.1208], ["C", 0.8333, 0.5, 0.1208], ["C", 0.0, 0.8333, 0.1208], ["C", 0.0, 0.3333, 0.1208], ["Si", 0.1667, 0.6667, 0.1611], ["Si", 0.3333, 0.0, 0.1611], ["Si", 0.1667, 0.1667, 0.1611], ["Si", 0.3333, 0.5, 0.1611], ["Si", 0.5, 0.8333, 0.1611], ["Si", 0.5, 0.3333, 0.1611], ["Si", 0.6667, 0.6667, 0.1611], ["Si", 0.8333, 0.0, 0.1611], ["Si", 0.6667, 0.1667, 0.1611], ["Si", 0.8333, 0.5, 0.1611], ["Si", 0.0, 0.8333, 0.1611], ["Si", 0.0, 0.3333, 0.1611], ["C", 1.0, 0.5, 0.1744], ["C", 0.1667, 0.8333, 0.1744], ["C", 0.0, 0.0, 0.1744], ["C", 0.1667, 0.3333, 0.1744], ["C", 0.3333, 0.6667, 0.1744], ["C", 0.3333, 0.1667, 0.1744], ["C", 0.5, 0.5, 0.1744], ["C", 0.6667, 0.8333, 0.1744], ["C", 0.5, 1.0, 0.1744], ["C", 0.6667, 0.3333, 0.1744], ["C", 0.8333, 0.6667, 0.1744], ["C", 0.8333, 0.1667, 0.1744], ["Si", 1.0, 0.5, 0.2147], ["Si", 0.1667, 0.8333, 0.2147], ["Si", 0.0, 0.0, 0.2147], ["Si", 0.1667, 0.3333, 0.2147], ["Si", 0.3333, 0.6667, 0.2147], ["Si", 0.3333, 0.1667, 0.2147], ["Si", 0.5, 0.5, 0.2147], ["Si", 0.6667, 0.8333, 0.2147], ["Si", 0.5, 1.0, 0.2147], ["Si", 0.6667, 0.3333, 0.2147], ["Si", 0.8333, 0.6667, 0.2147], ["Si", 0.8333, 0.1667, 0.2147], ["C", 0.1667, 0.6667, 0.2282], ["C", 0.3333, 0.0, 0.2282], ["C", 0.1667, 0.1667, 0.2282], ["C", 0.3333, 0.5, 0.2282], ["C", 0.5, 0.8333, 0.2282], ["C", 0.5, 0.3333, 0.2282], ["C", 0.6667, 0.6667, 0.2282], ["C", 0.8333, 0.0, 0.2282], ["C", 0.6667, 0.1667, 0.2282], ["C", 0.8333, 0.5, 0.2282], ["C", 0.0, 0.8333, 0.2282], ["C", 0.0, 0.3333, 0.2282], ["H", 0.1667, 0.6667, 0.251], ["H", 0.3333, 0.0, 0.251], ["H", 0.1667, 0.1667, 0.251], ["H", 0.3333, 0.5, 0.251], ["H", 0.5, 0.8333, 0.251], ["H", 0.5, 0.3333, 0.251], ["H", 0.6667, 0.6667, 0.251], ["H", 0.8333, 0.0, 0.251], ["H", 0.6667, 0.1667, 0.251], ["H", 0.8333, 0.5, 0.251], ["H", 0.0, 0.8333, 0.251], ["H", 0.0, 0.3333, 0.251], ["Ga", 0.3775, 0.0474, 0.7628], ["Ca", 0.5318, 0.1085, 0.83], ["Ca", 0.9649, 0.7707, 0.8777], ["O", 0.3284, 0.1647, 0.9644], ["O", 0.0012, 0.0009, 0.965], ["Ca", 0.9557, 0.1418, 0.6485], ["Ga", 0.3637, 0.703, 0.8354], ["O", 0.802, 0.2699, 0.9145], ["Ca", 0.0256, 0.8743, 0.6579], ["O", 0.4961, 0.6997, 0.9128], ["O", 0.1706, 0.1086, 0.6763], ["O", 0.8348, 0.8951, 0.8134], ["O", 0.4465, 0.4085, 0.8928], ["O", 0.7166, 0.0232, 0.6717], ["Ga", 0.1502, 0.6139, 0.8837], ["O", 0.9925, 0.514, 0.9639], ["O", 0.3465, 0.6794, 0.6211], ["O", 0.6672, 0.8222, 0.619], ["O", 0.8834, 0.4282, 0.8072], ["O", 0.2773, 0.8926, 0.6697], ["O", 0.1812, 0.463, 0.893], ["Ga", 0.377, 0.5322, 0.8902], ["O", 0.7859, 0.6237, 0.8394], ["O", 0.6627, 0.535, 0.7265], ["O", 0.6628, 0.8269, 0.9646], ["O", 0.8275, 0.1823, 0.618], ["O", 0.3311, 0.1534, 0.6174], ["Ga", 0.3468, 0.5698, 0.709], ["O", 0.382, 0.1983, 0.8402], ["Ga", 0.1844, 0.7617, 0.7234], ["O", 0.4527, 0.612, 0.854], ["Ca", 0.1784, 0.6575, 0.6496], ["Ga", 0.8481, 0.6622, 0.7415], ["O", 0.6728, 0.345, 0.6178], ["Ga", 0.2993, 0.0521, 0.6957], ["O", 0.2218, 0.0269, 0.7862], ["Ga", 0.167, 0.018, 0.9484], ["Ca", 0.5337, 0.4523, 0.8451], ["O", 0.0312, 0.3781, 0.7673], ["Ca", 0.8361, 0.8544, 0.932], ["O", 0.8439, 0.9187, 0.8772], ["Ga", 0.6668, 0.1868, 0.9454], ["O", 0.8256, 0.4323, 0.6718], ["O", 0.3173, 0.8459, 0.7536], ["Ca", 0.0404, 0.9661, 0.7551], ["O", 0.5251, 0.1913, 0.9158], ["Ca", 0.0233, 0.3536, 0.9346], ["O", 0.5147, 0.0146, 0.9636], ["O", 0.3173, 0.7648, 0.8683], ["O", 0.1653, 0.3211, 0.621], ["Ca", 0.3318, 0.1682, 0.8884], ["O", 0.3155, 0.408, 0.6898], ["O", 0.5002, 0.0047, 0.62], ["Ca", 0.6125, 0.3173, 0.7056], ["Ca", 0.7709, 0.2449, 0.7729], ["Ca", 0.6013, 0.8524, 0.8735], ["O", 0.3391, 0.6847, 0.9648], ["Ca", 0.9636, 0.4167, 0.7109], ["O", 0.5248, 0.8677, 0.8181], ["Ca", 0.3461, 0.3206, 0.6479], ["O", 0.6706, 0.3399, 0.9657], ["O", 0.9898, 0.9844, 0.6205], ["O", 0.8256, 0.1303, 0.8255], ["O", 0.8457, 0.6825, 0.9662], ["O", 0.8233, 0.1745, 0.9644], ["Ca", 0.6094, 0.4409, 0.929], ["Ca", 0.0617, 0.3555, 0.8191], ["Ca", 0.0615, 0.6154, 0.7837], ["O", 0.9997, 0.5144, 0.6187], ["O", 0.5197, 0.5105, 0.62], ["Ga", 0.1853, 0.3557, 0.7619], ["O", 0.8366, 0.823, 0.7261], ["Ga", 0.3514, 0.0188, 0.6387], ["O", 0.1175, 0.6899, 0.9158], ["O", 0.4592, 0.171, 0.6687], ["O", 0.1399, 0.9813, 0.9108], ["Ga", 0.241, 0.1613, 0.8141], ["O", 0.0108, 0.5887, 0.8587], ["O", 0.0986, 0.1575, 0.8381], ["O", 0.1699, 0.3385, 0.9642], ["O", 0.3488, 0.5221, 0.7468], ["O", 0.4007, 0.1521, 0.7287], ["O", 0.7508, 0.2506, 0.726], ["Ga", 0.9104, 0.0295, 0.8452], ["Ga", 0.6621, 0.2148, 0.8877], ["Ga", 0.8392, 0.4799, 0.8406], ["O", 0.9898, 0.2367, 0.6932], ["Ga", 0.9671, 0.6471, 0.9415], ["O", 0.5793, 0.0398, 0.8716], ["Ca", 0.7735, 0.0541, 0.7171], ["O", 0.7638, 0.7075, 0.6687], ["O", 0.1366, 0.8997, 0.715], ["Ca", 0.3399, 0.8581, 0.9312], ["Ga", 0.8329, 0.4896, 0.6359], ["O", 0.8338, 0.6457, 0.914], ["O", 0.1614, 0.845, 0.9643], ["O", 0.838, 0.6564, 0.6184], ["O", 0.9939, 0.6187, 0.735], ["Ca", 0.6803, 0.1866, 0.6515], ["Ca", 0.5295, 0.8426, 0.6546], ["Ga", 0.1538, 0.2355, 0.7017], ["Ga", 0.682, 0.6965, 0.7039], ["O", 0.1403, 0.1953, 0.7396], ["Ca", 0.4525, 0.736, 0.7737], ["O", 0.2449, 0.6062, 0.8063], ["O", 0.1741, 0.8438, 0.6198], ["Ga", 0.6823, 0.672, 0.6339], ["O", 0.692, 0.9859, 0.7655], ["O", 0.5059, 0.5151, 0.9644], ["O", 0.5888, 0.6015, 0.7923], ["O", 0.9083, 0.7223, 0.7783], ["O", 0.275, 0.3274, 0.7935], ["O", 0.5356, 0.1842, 0.7827], ["Ca", 0.4873, 0.4069, 0.7658], ["O", 0.6753, 0.3352, 0.8575], ["Ga", 0.4915, 0.6692, 0.9509], ["Ga", 0.7724, 0.7024, 0.8055], ["Ga", 0.7139, 0.9674, 0.8028], ["O", 0.2123, 0.6296, 0.7004], ["O", 0.5254, 0.7197, 0.6982]]}, "structure_after_r2scan": {"lattice_angstrom": [[9.228, 5.328, 0.0], [-9.228, 5.328, 0.0], [0.0, 0.0, 46.903]], "sites_fractional": [["Si", 0.001, 0.4984, 0.5835], ["Si", 0.1661, 0.8313, 0.5846], ["Si", 0.997, 0.9957, 0.5858], ["Si", 0.1644, 0.3281, 0.5867], ["Si", 0.3355, 0.6654, 0.5863], ["Si", 0.3291, 0.1597, 0.5828], ["Si", 0.4987, 0.4968, 0.5841], ["Si", 0.667, 0.8326, 0.5841], ["Si", 0.5003, 0.9978, 0.5839], ["Si", 0.6635, 0.3301, 0.5828], ["Si", 0.8361, 0.6634, 0.5821], ["Si", 0.8317, 0.1681, 0.5842], ["C", 0.1683, 0.6656, 0.5717], ["C", 0.3327, 0.9953, 0.5704], ["C", 0.1634, 0.1626, 0.5713], ["C", 0.3322, 0.4974, 0.5723], ["C", 0.5004, 0.8314, 0.5714], ["C", 0.4968, 0.3304, 0.5707], ["C", 0.6676, 0.6645, 0.5711], ["C", 0.8327, 0.9995, 0.5715], ["C", 0.6641, 0.1646, 0.5703], ["C", 0.8331, 0.4967, 0.5701], ["C", 0.0002, 0.8313, 0.571], ["C", 0.0014, 0.3327, 0.5713], ["Si", 0.1674, 0.6666, 0.531], ["Si", 0.3331, 0.9987, 0.5304], ["Si", 0.1654, 0.166, 0.531], ["Si", 0.3326, 0.4992, 0.5314], ["Si", 0.4999, 0.833, 0.5309], ["Si", 0.499, 0.3328, 0.5304], ["Si", 0.6667, 0.6664, 0.5305], ["Si", 0.8334, 0.0001, 0.531], ["Si", 0.666, 0.166, 0.5304], ["Si", 0.8335, 0.4992, 0.5301], ["Si", 0.0004, 0.8334, 0.5306], ["Si", 0.0008, 0.3333, 0.531], ["C", 0.1667, 0.5, 0.5173], ["C", 0.3333, 0.8333, 0.5173], ["C", 0.1667, 1.0, 0.5173], ["C", 0.3333, 0.3333, 0.5173], ["C", 0.5, 0.6667, 0.5173], ["C", 0.5, 0.1667, 0.5173], ["C", 0.6667, 0.5, 0.5173], ["C", 0.8333, 0.8333, 0.5173], ["C", 0.6667, 1.0, 0.5173], ["C", 0.8333, 0.3333, 0.5173], ["C", 0.0, 0.6667, 0.5173], ["C", 0.0, 0.1667, 0.5173], ["Si", 0.1667, 0.5, 0.4769], ["Si", 0.3333, 0.8333, 0.4769], ["Si", 0.1667, 1.0, 0.4769], ["Si", 0.3333, 0.3333, 0.4769], ["Si", 0.5, 0.6667, 0.4769], ["Si", 0.5, 0.1667, 0.4769], ["Si", 0.6667, 0.5, 0.4769], ["Si", 0.8333, 0.8333, 0.4769], ["Si", 0.6667, 1.0, 0.4769], ["Si", 0.8333, 0.3333, 0.4769], ["Si", 0.0, 0.6667, 0.4769], ["Si", 0.0, 0.1667, 0.4769], ["C", 0.1667, 0.6667, 0.4635], ["C", 0.3333, 0.0, 0.4635], ["C", 0.1667, 0.1667, 0.4635], ["C", 0.3333, 0.5, 0.4635], ["C", 0.5, 0.8333, 0.4635], ["C", 0.5, 0.3333, 0.4635], ["C", 0.6667, 0.6667, 0.4635], ["C", 0.8333, 0.0, 0.4635], ["C", 0.6667, 0.1667, 0.4635], ["C", 0.8333, 0.5, 0.4635], ["C", 0.0, 0.8333, 0.4635], ["C", 0.0, 0.3333, 0.4635], ["Si", 0.1667, 0.6667, 0.4232], ["Si", 0.3333, 0.0, 0.4232], ["Si", 0.1667, 0.1667, 0.4232], ["Si", 0.3333, 0.5, 0.4232], ["Si", 0.5, 0.8333, 0.4232], ["Si", 0.5, 0.3333, 0.4232], ["Si", 0.6667, 0.6667, 0.4232], ["Si", 0.8333, 0.0, 0.4232], ["Si", 0.6667, 0.1667, 0.4232], ["Si", 0.8333, 0.5, 0.4232], ["Si", 0.0, 0.8333, 0.4232], ["Si", 0.0, 0.3333, 0.4232], ["C", 1.0, 0.5, 0.4099], ["C", 0.1667, 0.8333, 0.4099], ["C", 0.0, 0.0, 0.4099], ["C", 0.1667, 0.3333, 0.4099], ["C", 0.3333, 0.6667, 0.4099], ["C", 0.3333, 0.1667, 0.4099], ["C", 0.5, 0.5, 0.4099], ["C", 0.6667, 0.8333, 0.4099], ["C", 0.5, 1.0, 0.4099], ["C", 0.6667, 0.3333, 0.4099], ["C", 0.8333, 0.6667, 0.4099], ["C", 0.8333, 0.1667, 0.4099], ["Si", 1.0, 0.5, 0.3695], ["Si", 0.1667, 0.8333, 0.3695], ["Si", 0.0, 0.0, 0.3695], ["Si", 0.1667, 0.3333, 0.3695], ["Si", 0.3333, 0.6667, 0.3695], ["Si", 0.3333, 0.1667, 0.3695], ["Si", 0.5, 0.5, 0.3695], ["Si", 0.6667, 0.8333, 0.3695], ["Si", 0.5, 1.0, 0.3695], ["Si", 0.6667, 0.3333, 0.3695], ["Si", 0.8333, 0.6667, 0.3695], ["Si", 0.8333, 0.1667, 0.3695], ["C", 0.1667, 0.6667, 0.3561], ["C", 0.3333, 0.0, 0.3561], ["C", 0.1667, 0.1667, 0.3561], ["C", 0.3333, 0.5, 0.3561], ["C", 0.5, 0.8333, 0.3561], ["C", 0.5, 0.3333, 0.3561], ["C", 0.6667, 0.6667, 0.3561], ["C", 0.8333, 0.0, 0.3561], ["C", 0.6667, 0.1667, 0.3561], ["C", 0.8333, 0.5, 0.3561], ["C", 0.0, 0.8333, 0.3561], ["C", 0.0, 0.3333, 0.3561], ["H", 0.1667, 0.6667, 0.3333], ["H", 0.3333, 0.0, 0.3333], ["H", 0.1667, 0.1667, 0.3333], ["H", 0.3333, 0.5, 0.3333], ["H", 0.5, 0.8333, 0.3333], ["H", 0.5, 0.3333, 0.3333], ["H", 0.6667, 0.6667, 0.3333], ["H", 0.8333, 0.0, 0.3333], ["H", 0.6667, 0.1667, 0.3333], ["H", 0.8333, 0.5, 0.3333], ["H", 0.0, 0.8333, 0.3333], ["H", 0.0, 0.3333, 0.3333], ["Si", 0.9959, 0.5004, 0.9989], ["Si", 0.1674, 0.8379, 0.0002], ["Si", 0.9991, 0.0021, 0.0009], ["Si", 0.1677, 0.3359, 0.9981], ["Si", 0.3314, 0.6695, 0.0001], ["Si", 0.3318, 0.1684, 0.9999], ["Si", 0.5, 0.5019, 0.0004], ["Si", 0.6668, 0.8338, 0.9996], ["Si", 0.5024, 0.002, 0.9999], ["Si", 0.6659, 0.3347, 0.0005], ["Si", 0.8376, 0.671, 0.0004], ["Si", 0.836, 0.169, 0.0007], ["C", 0.1641, 0.6681, 0.0123], ["C", 0.3357, 0.0027, 0.0131], ["C", 0.1665, 0.1689, 0.0133], ["C", 0.3336, 0.5031, 0.013], ["C", 0.5005, 0.8349, 0.0132], ["C", 0.4988, 0.3346, 0.0129], ["C", 0.6683, 0.6684, 0.0132], ["C", 0.832, 0.0002, 0.0132], ["C", 0.6677, 0.1684, 0.0137], ["C", 0.8322, 0.5014, 0.0133], ["C", 0.002, 0.837, 0.0142], ["C", 0.0014, 0.3368, 0.0129], ["Si", 0.1659, 0.6665, 0.0532], ["Si", 0.3337, 0.0005, 0.0535], ["Si", 0.1667, 0.1672, 0.0534], ["Si", 0.333, 0.5003, 0.0533], ["Si", 0.5003, 0.8336, 0.0535], ["Si", 0.4995, 0.3334, 0.0535], ["Si", 0.6669, 0.667, 0.0535], ["Si", 0.8328, 0.9996, 0.0536], ["Si", 0.6668, 0.1668, 0.0537], ["Si", 0.8332, 0.5, 0.0535], ["Si", 0.0006, 0.834, 0.0539], ["Si", 0.0005, 0.3343, 0.0532], ["C", 0.1667, 0.5, 0.067], ["C", 0.3333, 0.8333, 0.067], ["C", 0.1667, 1.0, 0.067], ["C", 0.3333, 0.3333, 0.067], ["C", 0.5, 0.6667, 0.067], ["C", 0.5, 0.1667, 0.067], ["C", 0.6667, 0.5, 0.067], ["C", 0.8333, 0.8333, 0.067], ["C", 0.6667, 1.0, 0.067], ["C", 0.8333, 0.3333, 0.067], ["C", 0.0, 0.6667, 0.067], ["C", 0.0, 0.1667, 0.067], ["Si", 0.1667, 0.5, 0.1074], ["Si", 0.3333, 0.8333, 0.1074], ["Si", 0.1667, 1.0, 0.1074], ["Si", 0.3333, 0.3333, 0.1074], ["Si", 0.5, 0.6667, 0.1074], ["Si", 0.5, 0.1667, 0.1074], ["Si", 0.6667, 0.5, 0.1074], ["Si", 0.8333, 0.8333, 0.1074], ["Si", 0.6667, 1.0, 0.1074], ["Si", 0.8333, 0.3333, 0.1074], ["Si", 0.0, 0.6667, 0.1074], ["Si", 0.0, 0.1667, 0.1074], ["C", 0.1667, 0.6667, 0.1208], ["C", 0.3333, 0.0, 0.1208], ["C", 0.1667, 0.1667, 0.1208], ["C", 0.3333, 0.5, 0.1208], ["C", 0.5, 0.8333, 0.1208], ["C", 0.5, 0.3333, 0.1208], ["C", 0.6667, 0.6667, 0.1208], ["C", 0.8333, 0.0, 0.1208], ["C", 0.6667, 0.1667, 0.1208], ["C", 0.8333, 0.5, 0.1208], ["C", 0.0, 0.8333, 0.1208], ["C", 0.0, 0.3333, 0.1208], ["Si", 0.1667, 0.6667, 0.1611], ["Si", 0.3333, 0.0, 0.1611], ["Si", 0.1667, 0.1667, 0.1611], ["Si", 0.3333, 0.5, 0.1611], ["Si", 0.5, 0.8333, 0.1611], ["Si", 0.5, 0.3333, 0.1611], ["Si", 0.6667, 0.6667, 0.1611], ["Si", 0.8333, 0.0, 0.1611], ["Si", 0.6667, 0.1667, 0.1611], ["Si", 0.8333, 0.5, 0.1611], ["Si", 0.0, 0.8333, 0.1611], ["Si", 0.0, 0.3333, 0.1611], ["C", 1.0, 0.5, 0.1744], ["C", 0.1667, 0.8333, 0.1744], ["C", 0.0, 0.0, 0.1744], ["C", 0.1667, 0.3333, 0.1744], ["C", 0.3333, 0.6667, 0.1744], ["C", 0.3333, 0.1667, 0.1744], ["C", 0.5, 0.5, 0.1744], ["C", 0.6667, 0.8333, 0.1744], ["C", 0.5, 1.0, 0.1744], ["C", 0.6667, 0.3333, 0.1744], ["C", 0.8333, 0.6667, 0.1744], ["C", 0.8333, 0.1667, 0.1744], ["Si", 1.0, 0.5, 0.2147], ["Si", 0.1667, 0.8333, 0.2147], ["Si", 0.0, 0.0, 0.2147], ["Si", 0.1667, 0.3333, 0.2147], ["Si", 0.3333, 0.6667, 0.2147], ["Si", 0.3333, 0.1667, 0.2147], ["Si", 0.5, 0.5, 0.2147], ["Si", 0.6667, 0.8333, 0.2147], ["Si", 0.5, 1.0, 0.2147], ["Si", 0.6667, 0.3333, 0.2147], ["Si", 0.8333, 0.6667, 0.2147], ["Si", 0.8333, 0.1667, 0.2147], ["C", 0.1667, 0.6667, 0.2282], ["C", 0.3333, 0.0, 0.2282], ["C", 0.1667, 0.1667, 0.2282], ["C", 0.3333, 0.5, 0.2282], ["C", 0.5, 0.8333, 0.2282], ["C", 0.5, 0.3333, 0.2282], ["C", 0.6667, 0.6667, 0.2282], ["C", 0.8333, 0.0, 0.2282], ["C", 0.6667, 0.1667, 0.2282], ["C", 0.8333, 0.5, 0.2282], ["C", 0.0, 0.8333, 0.2282], ["C", 0.0, 0.3333, 0.2282], ["H", 0.1667, 0.6667, 0.251], ["H", 0.3333, 0.0, 0.251], ["H", 0.1667, 0.1667, 0.251], ["H", 0.3333, 0.5, 0.251], ["H", 0.5, 0.8333, 0.251], ["H", 0.5, 0.3333, 0.251], ["H", 0.6667, 0.6667, 0.251], ["H", 0.8333, 0.0, 0.251], ["H", 0.6667, 0.1667, 0.251], ["H", 0.8333, 0.5, 0.251], ["H", 0.0, 0.8333, 0.251], ["H", 0.0, 0.3333, 0.251], ["Ga", 0.3691, 0.0166, 0.7616], ["Ca", 0.5199, 0.0865, 0.8297], ["Ca", 0.9402, 0.7452, 0.8761], ["O", 0.3251, 0.1648, 0.9644], ["O", 0.997, 0.9984, 0.9658], ["Ca", 0.9496, 0.1332, 0.6482], ["Ga", 0.3519, 0.6834, 0.8352], ["O", 0.7668, 0.2394, 0.9157], ["Ca", 0.0103, 0.8572, 0.6553], ["O", 0.4741, 0.6689, 0.9124], ["O", 0.1613, 0.0836, 0.6763], ["O", 0.7997, 0.8499, 0.8147], ["O", 0.3935, 0.3599, 0.8925], ["O", 0.708, 0.0126, 0.6717], ["Ga", 0.136, 0.6013, 0.8834], ["O", 0.9827, 0.4986, 0.9636], ["O", 0.3424, 0.6734, 0.6211], ["O", 0.6624, 0.8171, 0.6195], ["O", 0.8639, 0.3967, 0.8084], ["O", 0.2939, 0.8779, 0.6692], ["O", 0.1563, 0.4421, 0.8916], ["Ga", 0.3513, 0.5044, 0.8902], ["O", 0.7602, 0.5877, 0.8391], ["O", 0.6454, 0.5082, 0.7269], ["O", 0.6595, 0.8201, 0.964], ["O", 0.8251, 0.178, 0.6182], ["O", 0.3268, 0.1449, 0.6174], ["Ga", 0.334, 0.5431, 0.71], ["O", 0.3763, 0.1835, 0.8363], ["Ga", 0.1735, 0.7337, 0.7234], ["O", 0.4317, 0.584, 0.8541], ["Ca", 0.1736, 0.6437, 0.6496], ["Ga", 0.831, 0.6321, 0.7416], ["O", 0.6668, 0.3385, 0.6179], ["Ga", 0.293, 0.0264, 0.6945], ["O", 0.2097, 0.9929, 0.7841], ["Ga", 0.1592, 0.0113, 0.9488], ["Ca", 0.5153, 0.4212, 0.8481], ["O", 0.0138, 0.3591, 0.7667], ["Ca", 0.8397, 0.8406, 0.9318], ["O", 0.8217, 0.8863, 0.8785], ["Ga", 0.6761, 0.1721, 0.9498], ["O", 0.8181, 0.421, 0.6716], ["O", 0.3082, 0.8164, 0.753], ["Ca", 0.0318, 0.937, 0.7525], ["O", 0.4541, 0.1239, 0.9102], ["Ca", 0.0138, 0.3391, 0.9347], ["O", 0.514, 0.0084, 0.9643], ["O", 0.3039, 0.7486, 0.8673], ["O", 0.1613, 0.3164, 0.6213], ["Ca", 0.2694, 0.119, 0.882], ["O", 0.3107, 0.3847, 0.6906], ["O", 0.4978, 0.9981, 0.6196], ["Ca", 0.5999, 0.2965, 0.7048], ["Ca", 0.758, 0.2248, 0.7716], ["Ca", 0.586, 0.8217, 0.8744], ["O", 0.3397, 0.6825, 0.9648], ["Ca", 0.9524, 0.3974, 0.7098], ["O", 0.5131, 0.8454, 0.8165], ["Ca", 0.3399, 0.3097, 0.6473], ["O", 0.6586, 0.3235, 0.9654], ["O", 0.9851, 0.9801, 0.6203], ["O", 0.8462, 0.1064, 0.8252], ["O", 0.855, 0.6834, 0.9659], ["O", 0.8326, 0.1689, 0.9659], ["Ca", 0.5015, 0.3397, 0.9337], ["Ca", 0.0448, 0.3404, 0.8191], ["Ca", 0.0427, 0.5897, 0.7846], ["O", 0.9951, 0.5094, 0.6189], ["O", 0.5122, 0.5019, 0.62], ["Ga", 0.1581, 0.3217, 0.7623], ["O", 0.8246, 0.7949, 0.7263], ["Ga", 0.3463, 0.0068, 0.6379], ["O", 0.1069, 0.6765, 0.916], ["O", 0.4505, 0.1581, 0.6681], ["O", 0.0998, 0.9631, 0.9126], ["Ga", 0.2183, 0.1149, 0.8134], ["O", 0.9953, 0.5671, 0.8578], ["O", 0.0876, 0.0367, 0.8438], ["O", 0.1684, 0.3384, 0.9641], ["O", 0.3266, 0.4862, 0.7478], ["O", 0.3909, 0.1229, 0.7279], ["O", 0.7399, 0.2318, 0.7249], ["Ga", 0.8977, 0.9848, 0.8455], ["Ga", 0.6213, 0.1746, 0.8892], ["Ga", 0.8182, 0.4482, 0.8421], ["O", 0.9856, 0.2179, 0.694], ["Ga", 0.9404, 0.6151, 0.9394], ["O", 0.5883, 0.0194, 0.8688], ["Ca", 0.7645, 0.0374, 0.7167], ["O", 0.7479, 0.6904, 0.6689], ["O", 0.1291, 0.8715, 0.7131], ["Ca", 0.3325, 0.8575, 0.9314], ["Ga", 0.8267, 0.4811, 0.6356], ["O", 0.819, 0.6234, 0.9126], ["O", 0.1719, 0.8529, 0.9649], ["O", 0.8337, 0.6521, 0.619], ["O", 0.9819, 0.5955, 0.7357], ["Ca", 0.6721, 0.1753, 0.6504], ["Ca", 0.5175, 0.8318, 0.6553], ["Ga", 0.1478, 0.2113, 0.7017], ["Ga", 0.6673, 0.6717, 0.7043], ["O", 0.1329, 0.1691, 0.7397], ["Ca", 0.4355, 0.6992, 0.7747], ["O", 0.231, 0.5841, 0.8064], ["O", 0.1693, 0.8386, 0.6202], ["Ga", 0.6734, 0.6635, 0.6335], ["O", 0.6969, 0.9794, 0.7658], ["O", 0.5005, 0.5069, 0.965], ["O", 0.5609, 0.5622, 0.7911], ["O", 0.8848, 0.6873, 0.7786], ["O", 0.2156, 0.2752, 0.7965], ["O", 0.5225, 0.1565, 0.7818], ["Ca", 0.4579, 0.3648, 0.766], ["O", 0.6544, 0.3058, 0.8591], ["Ga", 0.4877, 0.6605, 0.9506], ["Ga", 0.7435, 0.6621, 0.805], ["Ga", 0.7073, 0.948, 0.803], ["O", 0.1995, 0.6018, 0.7005], ["O", 0.5119, 0.698, 0.7002]]}, "definitions": "The barrier for holes is the channel's valence edge less the insulator's, and that for electrons is the insulator's conduction edge less the channel's. By our own rule, the glass's valence edge passes over one filled level for every 20 anions, which in oxides usually puts it 0.2 to 0.7 eV under the highest, and with nitrogen can put it further. Its conduction edge passes over up to as many empty levels that are spread over fewer than ten atoms.", "run_times": ["r²SCAN and HSE06 on the channel's crystal (8 atoms): 8 s on 16 vCPUs (Intel Xeon).", "melt, quench and vibrations of the glass with PET-MAD, 6 runs (117 atoms): 2,626 to 3,286 s each on 4 vCPUs (AMD EPYC).", "r²SCAN relaxation of the glass in the DFT code, 6 runs (117 atoms): 103 to 549 s each on 16 vCPUs (AMD EPYC, Intel Xeon).", "levels of the glass in the DFT code, once with HSE06 and twice with dielectric-dependent PBE0, 6 runs (117 atoms): 407 to 944 s each on 16 vCPUs (AMD EPYC, Intel Xeon).", "melt and quench of the insulator on the channel with PET-MAD, 10 runs (288 atoms): 777 to 1,536 s each on 16 vCPUs (AMD EPYC, Intel Xeon).", "r²SCAN relaxation of the stack in the DFT code, 10 runs (384 atoms): 217 to 738 s each on 16 vCPUs (AMD EPYC, Intel Xeon)."]}